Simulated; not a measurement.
{"formula": "Ag2CdZn3Ga2S8", "space_group": "P1", "property": "point defect", "of": {"defect": "Nd on Cd's site"}, "method": {"name": "r²SCAN supercell at one k-point, searched from several starting structures in PBEsol, corrected for its size, and set against HSE06's band edges, with the 4f electrons of Nd held in the core, as many as Nd³⁺ has", "program": "VASP 6.6.1, with our DFT code for the band edges and the permittivity, and pydefect 0.10.1 for the correction", "known_error": "This sort of defect wasn't checked systematically, but donors' levels deeper than 0.1 eV were 0.4 eV from measured ones on average, and anion vacancies' 0.6 eV; any level at which the 4f shell of Nd gains or loses an electron is missing, and so is any charge that needs one; formation energies were 0.5 eV off for Schottky and Frenkel pairs, nearly all in halides, and a like calculation of neutral oxygen vacancies was 0.8 eV off."}, "notes": ["Charges from +1 to −1 were calculated, in a supercell of 64 atoms whose images lie 12.2 Å apart. There, at one mean-value k-point, away from Γ, VASP relaxed nine defect structures with PBEsol, and then, with r²SCAN, the best at each charge that the defect held. A relaxation stops, often at its first step in the second functional, once it is predicted to gain under 4 meV more in the first or 8 meV in the second, and that gain is counted. One that runs out of steps may have up to 50 meV left. The size correction (after Kumagai and Oba) uses a static permittivity of 8.6 to 9.0 by axis.", "The 4f electrons of Nd are held in the core, so any band edge, level or trapping that they would bring is left out.", "The remaining notes are on the crystal's structure and ground state.", "r²SCAN puts Cu's and Ag's filled d levels too high, so such a compound's gap is typically 0.6 to 1.1 eV too narrow, and can close."], "caution": "Some of these results are doubtful; see the notes after them.", "structure": {"cell": {"a": 6.421, "b": 6.683, "c": 7.917, "alpha": 90.15, "beta": 90.03, "gamma": 89.86}, "sites": [["Ag", "1a", 0, 0, 0], ["Ag", "1a", 0.4882, 0.3203, 0.515], ["Cd", "1a", 0.9903, 0.4999, 0.2605], ["Zn", "1a", 0.4889, 0.8412, 0.2557], ["Zn", "1a", 0.4868, 0.833, 0.7584], ["Zn", "1a", 0.9888, 0.4995, 0.7581], ["Ga", "1a", 0.4896, 0.3445, 1.0032], ["Ga", "1a", 0.985, 0.9879, 0.5137], ["S", "1a", 0.3424, 0.9647, 0.5087], ["S", "1a", 0.3532, 0.5067, 0.775], ["S", "1a", 0.3851, 0.5047, 0.2431], ["S", "1a", 0.3915, 0.0129, 0.0058], ["S", "1a", 0.8438, 0.3524, 0.9934], ["S", "1a", 0.8523, 0.8547, 0.2726], ["S", "1a", 0.8528, 0.823, 0.7412], ["S", "1a", 0.8839, 0.3138, 0.5241]], "relaxed_in": "r²SCAN", "starting_structure": "a calculated one from the Materials Project"}, "values": {"host_band_gap_eV": 2.66, "stable_charges": [1, 0], "transition_levels": [{"charges": "+1/0", "above_valence_band_eV": 2.63, "below_conduction_band_eV": 0.04, "kind": "shallow donor"}], "formation_energy_with_fermi_level_at_valence_band_top_eV": {"+1": -0.1, "0": 2.53, "-1": 5.38}, "formation_energy_with_fermi_level_in_mid_gap_eV": 1.24, "growth_for_these_energies": {"favours_the_defect": "most", "chemical_potentials_from_elements_at_0_K_eV": {"Nd": -4.84, "Cd": -0.85}, "in_equilibrium_with": ["the phases into which the crystal would decompose, in its place", "elemental Ag", "solid ZnS from the Materials Project", "solid AgGaS₂ from the Materials Project", "solid CdGa₂S₄ from the Materials Project", "solid Nd₃GaS₆ (structure by analogy)"]}}, "ground_state": {"method": "r²SCAN", "program": "our DFT code", "energy_above_hull_meV_per_atom": 8, "magnetic_order": "none"}, "notes_on_the_results": {"notes": ["Aligned by the mean electrostatic potential, HSE06's valence-band top lies 0.47 eV below r²SCAN's, and its conduction-band bottom 0.21 eV above r²SCAN's, whose gap is 1.99 eV with the supercell's settings. Unless it is said below, a deep level stays put while those edges move, so its depth changes by that edge's shift.", "The level (+1/0) is shallow: no deeper state of its electron was found by a search that began in PBEsol, and a hydrogen-like model with a calculated band mass of 0.2 free-electron masses binds it by roughly 0.035 eV. No negative state was found to be stable in the gap (though the crossing (+1/−1) lies only 0.07 eV inside the conduction band).", "At a charge of +1, it has 4 S at 2.67 to 2.73 Å, where Cd had 4 S at 2.51 to 2.54 Å.", "At a charge of −1 it or the atoms near it can rearrange, but the best such structure that was found misses being stable by 0.18 eV where it comes nearest: it has 5 S at 2.65 to 2.91 Å, where Cd had 4 S at 2.51 to 2.54 Å, and lies 0.6 Å off the site, and one S atom has moved 0.9 Å towards the defect's site.", "These energies put the crystal 8 meV per atom above its competing phases of other formulas, which is within the functional's error, so it is taken as level with them, which narrows the chemical potentials' range or fixes them.", "With the Fermi level less than 0.10 eV above the valence-band top its energy is below zero, so it would form until it had pushed the Fermi level back.", "Only the nearest neighbours are listed, so longer bonds may be left out. HSE06 often makes so wide a gap too narrow, by a few tenths of an eV or, in the widest, by over 2 eV, so levels may lie further from one edge or both than is given, and one just inside the true gap may be missed. The edges' error also passes into the formation energies of charged states, and of those with a shallow or localised carrier."]}, "run_times": {"this_property": ["Our DFT code, r²SCAN single point (16 atoms, 36 k-points): 23 s on 4 vCPUs (AMD EPYC).", "Our DFT code, HSE06 single point with band energies (16 atoms, 36 k-points, bands at 1 k-point): 5.1 min on 16 vCPUs (AMD EPYC).", "Our DFT code, r²SCAN single point with band energies (16 atoms, 60 k-points, bands at 4 k-points): 17 s on 16 vCPUs (AMD EPYC).", "Our DFT code, r²SCAN DFPT Γ-point phonons, permittivity and Born charges with their ground state (16 atoms, 48 k-points, further k-points of its own for the field's response): 3.4 min on 16 vCPUs (AMD EPYC).", "pydefect, finite-size charge corrections, 15 runs: 2 to 3 s each on 4 vCPUs (AMD EPYC), summing to 37 s.", "Its runs, timed or not, include those on the perfect crystal, and any on an element, but not those behind its hull of competing phases."]}}